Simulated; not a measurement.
{"formula": "Sc2Zn16Sn", "space_group": "R3m", "property": "orbital make-up of the electronic states", "method": {"name": "r²SCAN, with Löwdin's projections of the states", "program": "our DFT code", "known_error": "In our tests on 61 crystals, our DFT code and VASP agreed within 0.05 eV on a centre and 1 point on a share nine times in ten, but another choice of orbitals often changes a share by 10 to 60% of itself, and typically moves a centre by 0.1 eV, or by 0.3 for an early metal's d and 0.7 for a metal's p."}, "notes": ["Our DFT code projects the states on free atoms' orbitals, made orthogonal by Löwdin's method, and our own script averages over energy, so counts and shares are approximate.", "A shell's centre is the mean energy of the middle 80% of its filled states, over all its element's atoms, and its marks are the means around their 10% and 90% points. Its count includes its share of the bonds, so a formally empty shell has one too.", "In our tests against measurement (in arXiv:1505.05245 and arXiv:2007.11150), r²SCAN put the d states of Zn and Cd 1.6 to 3.2 eV too high.", "Energies are from the Fermi level, and states are counted down to −17 eV. A shell may have gaps between its marks, so its centre is a mean and needn't be a level. Weight in a distant band can pull a mark far out, and the centre too.", "Densities of states are of both spins, and are converged to about 5%, except beside narrow peaks and in dips. Those at the Fermi level are averaged over about 0.1 eV, so beside a steep edge they take in its tail.", "The d shell of Sc is wide enough to take in part of the neighbours' states, so its weight in the filled states and at the Fermi level can be too high.", "These states are calculated without spin–orbit coupling, which would split Sn 5p.", "The remaining notes are on the crystal's structure and ground state.", "r²SCAN puts grey tin, the reference for Sn, about 0.1 eV per atom too far below white tin, the metal (against the real difference in Mehl et al., arXiv:2010.07168). So a metal's formation energy can be about 0.1 eV too high for each Sn atom, as our fit to measured intermetallics also finds, with a wide scatter. That changes its energy above the hull only where elemental Sn is a competing phase."], "caution": "Some of these results are doubtful; see the notes after them.", "values": {"filled_shells": {"Sc 3d": {"electrons_per_atom": 2.4, "centre_eV": -1.83, "lower_mark_eV": -5.8, "upper_mark_eV": -0.4}, "Zn 3d": {"electrons_per_atom": 10.0, "centre_eV": -8.06, "lower_mark_eV": -8.8, "upper_mark_eV": -7.5}, "Sn 5s": {"electrons_per_atom": 1.7, "centre_eV": -8.05, "lower_mark_eV": -10.9, "upper_mark_eV": -3.6}, "Sn 5p": {"electrons_per_atom": 4.0, "centre_eV": -3.84, "lower_mark_eV": -8.5, "upper_mark_eV": -1.2}}, "states_at_the_fermi_level_per_eV_per_atom": 0.24, "mean_states_per_eV_per_atom_in_ranges_from_the_fermi_level": {"−1.5 to 0 eV": 0.28, "−0.3 to 0 eV": 0.21, "0 to 0.3 eV": 0.23, "0 to 1.5 eV": 0.38}, "shares_at_the_fermi_level_percent": {"Sc 3d": 35, "Sn 5p": 4, "Zn 3d": 2, "Sn 5s": 1, "the rest": 59}, "states_at_the_fermi_level_per_eV_per_atom_of_its_element": {"Sc 3d": 0.78, "Zn 3d": 0.006, "Sn 5s": 0.035, "Sn 5p": 0.17}}, "structure": {"cell": {"a": 8.926, "c": 12.798}, "sites": [["Sc", "3a", 0, 0, 0], ["Sc", "3a", 0, 0, 0.324], ["Zn", "3a", 0, 0, 0.5531], ["Zn", "9b", 0.1593, 0.8407, 0.4914], ["Zn", "9b", 0.1631, 0.8369, 0.1503], ["Zn", "9b", 0.1791, 0.8209, 0.8342], ["Zn", "18c", 0.0012, 0.3189, 0.6582], ["Sn", "3a", 0, 0, 0.7608]], "relaxed_in": "r²SCAN", "starting_structure": "a calculated one from the Alexandria database"}, "ground_state": {"method": "r²SCAN", "program": "our DFT code", "energy_above_hull_meV_per_atom": 28, "magnetic_order": "none"}, "notes_on_the_results": {"notes": ["Within 1.5 eV of the Fermi level the density of states, per eV and atom and averaged over about 0.1 eV, is highest (0.76) at the upper end of that range. Within 1.5 eV of the Fermi level it is lowest (0.18) at −0.30 eV.", "The rest of the states lies in shells that aren't named, such as most elements' outer s, or in no orbital, as between the atoms. At the Fermi level it is so large that the named shells are a poor description. Most metals' empty p shells aren't projected on, so their neighbours' counts and shares take in part of that weight."]}, "run_times": {"this_property": ["Our DFT code, r²SCAN single point with density of states (19 atoms, 6×6×6 k-mesh, 10×10×10 k-mesh for the density of states): 2.6 min on 16 vCPUs (Intel Xeon)."]}}